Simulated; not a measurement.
{"material": "P-6m2 MoP(10-11) on Pm-3m Ti₃AlC(100)", "family": "joints between two conductors", "design": {"substrate": "Ti3AlC", "film": "MoP", "fit": 1}, "method": "One abrupt interface between two stoichiometric slabs in vacuum, at 0 K, with the film strained to the substrate. Indices are on the axes of each space group's standard setting. Each crystal was relaxed beforehand in r²SCAN+rVV10 in VASP. The learned potential PET-MAD ranked its faces and endings, and with D3 chose the arrangement, and but for magnetic metals and some other magnets set the film's thinning and inner displacements and each slab's far face, which DFT holds as they are. r²SCAN+rVV10 in our DFT code (PAW, 480 eV, dipole correction) relaxed up to 6 Å on each side of the interface, and the same atoms of each slab alone, for up to three pairs of endings. The values are those of the pair with the highest work of separation less the cost of its two cuts, which is the potential's less what the bare slabs gain in DFT.", "check_against_measurements": {"summary": "The works were compared with published values for 30 pairs. The 6 pairs of solid elements, whose values rest on estimated surface energies, were 0.27 J/m² off (root mean square), but the 24 of a metal on a carbide, nitride or boride, mostly measured as liquid drops and then raised by 28% (the median by which the solid metals' calculated surface energies exceed their liquids' measured surface tensions), were 1.3 J/m² too high on average, and their differences hardly beat predicting none (1.15 against 1.26 J/m²). The work functions of 41 faces, nearly all of elements, were 0.31 eV off, and 0.11 eV too low on average. Works between other compounds, and the distance, are unchecked. About a fifth of the library was added after this comparison: most of its magnets, ordered alloys and semimetals, every crystal of over 24 atoms, and those with Pr, Nd or a noble gas.", "properties": {"work of separation": {"bar": "missed, with an error in a change of 1.18 J/m², against a bar of 0.45 and 1.44 for predicting no change", "least_change_taken_as_resolved": "1.45 J/m²"}, "contact potential": {"bar": "missed, with an error in a change of 0.41 eV, against a bar of 0.30 and 0.82 for predicting no change", "least_change_taken_as_resolved": "0.45 eV"}}}, "warnings": ["Nothing tests how far the two crystals would react in time, or whether this interface could be grown. Other faces, endings or oxygen contents can give very different values."], "substrate": {"formula": "Ti3AlC", "space_group": "Pm-3m", "lattice_lengths_A": [4.163, 4.163, 4.163], "face": "(100)", "cells_in_the_ending": 1, "outer_planes_before_relaxing": "Ti₂C, TiAl at 2.1 Å", "on_the_relaxed_bare_face": "each element's outermost atom lies at a depth of 0.0 Å for C, 0.3 Å for Ti and 2.2 Å for Al", "bare_work_function_eV": 4.4}, "film": {"formula": "MoP", "space_group": "P-6m2", "lattice_lengths_A": [3.229, 3.229, 3.18], "face": "(10-11)", "cells_in_the_ending": 1, "outer_planes_before_relaxing": "Mo, P at 0.4 Å, Mo at 2.1 Å, P at 2.5 Å", "on_the_relaxed_bare_face": "each element's outermost atom lies at a depth of 0.0 Å for Mo and 0.1 Å for P", "note": "The lattice lengths are the unstrained crystal's, and the bare levels the strained film's.", "bare_work_function_eV": 4.22}, "fit": "5 cells of MoP(10-11) on 4 of Ti₃AlC(100), with [10-1-2] along [010], in 69.3 Å² and 120 atoms; the film is strained by +3.1% and −1.7% in the plane and −0.2% along its normal", "values": {"work_of_separation_J_per_m2": 4.14, "shortest_distance_across_A": 2.12, "contact_potential_eV": -0.18}, "standard_errors": {}, "definitions": {"work_of_separation_J_per_m2": "The energy to part the interface into two relaxed slabs, with the film still strained.", "shortest_distance_across_A": "The shortest distance between an atom of the substrate and one of the film.", "contact_potential_eV": "The film's work function less the substrate's, on the bare faces that join."}, "search": ["the learned potential PET-MAD, with D3's dispersion, relaxed 32 placings of 2 pairs of endings, and has a work of separation of 4.40 J/m² for this one", "Ti₃AlC ends, before relaxing and in one cell of its face, in Ti₂C, TiAl at 2.1 Å", "MoP ends, before relaxing and in one cell of its face, in Mo, P at 0.4 Å, Mo at 2.1 Å, P at 2.5 Å"], "other_endings": ["in the same DFT with Ti₃AlC ending in TiAl, Ti₂C at 2.1 Å, which ranks 0.30 J/m² behind: contact potential +0.44 eV and work of separation 3.85 J/m², with a bare work function of 3.78 eV for Ti₃AlC and P–Ti nearest across (its joined cell's furthest atom, of Al, moved 0.44 Å)"], "bonding": "shortest distance across 2.12 Å (Mo–C, the film's atom first); contacts within 1.17 times their covalent radii and 0.7 Å of both atoms' shortest: Mo–C 7.2 per nm² at 2.12–2.39 Å, Mo–Ti 7.2 per nm² at 2.45–2.74 Å, P–Ti 13.0 per nm² at 2.45–2.90 Å", "structure": {"cell_A": [[-8.326, 0.0, 0.0], [-4.163, -8.326, 0.0], [0.0, 0.0, 38.4]], "symbols": "Ti Al Ti Ti C Ti Al Ti Ti C Ti Al Ti Ti C Ti Al Ti Ti C Ti Al Ti Ti C Ti Al Ti Ti C Ti Al Ti Ti C Ti Al Ti Ti C Ti Al Ti Ti C Ti Al Ti Ti C Ti Al Ti Ti C Ti Al Ti Ti C P Mo P Mo P Mo P Mo P Mo P Mo P Mo P Mo P Mo P Mo P Mo P Mo P Mo P Mo P Mo P Mo P Mo P Mo P Mo P Mo P Mo P Mo P Mo P Mo P Mo P Mo P Mo P Mo P Mo P Mo", "substrate_atoms": 60, "positions_from_the_learned_potential_A": [[-6.25, -2.08, 7.61], [-8.32, -4.16, 7.69], [-8.33, -2.08, 9.63], [-6.24, -4.16, 9.63], [-6.24, -2.08, 9.62], [-6.24, -2.08, 11.7], [-8.32, -4.16, 11.71], [-8.32, -2.08, 13.8], [-6.22, -4.16, 13.79], [-6.24, -2.08, 13.79], [-6.2, -2.08, 15.89], [-8.32, -4.11, 15.87], [-8.33, -2.08, 17.95], [-5.97, -4.25, 17.75], [-6.3, -2.08, 18.16], [-2.08, -2.08, 7.61], [-4.16, -4.16, 7.69], [-4.16, -2.08, 9.63], [-10.4, -4.16, 9.63], [-2.08, -2.08, 9.62], [-2.08, -2.08, 11.7], [-4.16, -4.16, 11.71], [-4.17, -2.08, 13.7], [-2.1, -4.16, 13.78], [-2.08, -2.08, 13.75], [-2.15, -2.07, 15.81], [-4.16, -4.16, 15.74], [-4.25, -2.08, 17.95], [-2.34, -4.1, 17.79], [-2.1, -2.08, 17.85], [-6.25, -6.24, 7.61], [-8.32, -8.32, 7.69], [-8.33, -6.25, 9.63], [-2.08, -0.0, 9.63], [-6.24, -6.25, 9.62], [-6.24, -6.24, 11.7], [-8.32, -8.32, 11.71], [-8.33, -6.21, 13.74], [-6.26, -8.33, 13.77], [-6.25, -6.24, 13.77], [-6.24, -6.28, 15.83], [-8.32, -8.32, 15.74], [-8.29, -5.91, 17.95], [-2.34, -0.05, 17.79], [-6.21, -6.33, 17.91], [-10.41, -6.24, 7.61], [-12.49, -8.32, 7.69], [-4.16, -6.25, 9.63], [-6.24, -0.0, 9.63], [-10.41, -6.25, 9.62], [-10.4, -6.24, 11.7], [-4.16, -8.32, 11.71], [-4.17, -6.28, 13.75], [-6.22, -0.0, 13.79], [-10.41, -6.25, 13.77], [-10.4, -6.21, 15.83], [-8.31, -0.05, 15.87], [-4.12, -6.56, 17.94], [-10.13, -8.22, 17.75], [-10.37, -6.15, 17.91], [-3.41, -5.4, 30.79], [-5.82, -5.4, 30.28], [-5.2, -7.07, 28.66], [-3.42, -5.4, 28.29], [-11.15, -7.07, 26.57], [-5.22, -7.07, 26.21], [-4.62, -5.41, 24.46], [-11.18, -7.08, 24.13], [-6.42, -7.05, 22.42], [-4.63, -5.4, 22.0], [-4.01, -7.17, 20.32], [-6.49, -0.62, 20.06], [-7.58, -3.74, 30.79], [-9.99, -3.74, 30.28], [-9.37, -5.4, 28.66], [-7.58, -3.74, 28.29], [-6.99, -5.4, 26.57], [-9.38, -5.4, 26.21], [-8.79, -3.74, 24.51], [-7.01, -5.39, 24.13], [-10.58, -5.42, 22.41], [-8.83, -3.74, 22.09], [-8.17, -5.3, 20.32], [-6.39, -6.88, 19.97], [-3.41, -2.07, 30.79], [-5.82, -2.07, 30.28], [-5.2, -3.74, 28.66], [-3.42, -2.07, 28.29], [-2.82, -3.74, 26.57], [-5.22, -3.74, 26.21], [-4.62, -2.07, 24.43], [-2.86, -3.75, 24.12], [-6.38, -3.72, 22.43], [-4.65, -2.07, 21.97], [-4.02, -3.9, 19.87], [-10.55, -5.59, 19.97], [-7.58, -0.41, 30.79], [-1.66, -0.41, 30.28], [-1.04, -2.07, 28.66], [-7.58, -0.41, 28.29], [-6.99, -2.07, 26.57], [-1.05, -2.07, 26.21], [-0.47, -0.41, 24.51], [-7.03, -2.07, 24.15], [-2.3, -2.07, 22.39], [-0.5, -0.41, 22.09], [-8.36, -2.07, 20.39], [-6.49, -3.52, 20.06], [-7.58, -7.07, 30.79], [-9.99, -7.07, 30.28], [-5.2, -0.41, 28.66], [-7.58, -7.07, 28.29], [-2.82, -0.41, 26.57], [-5.22, -0.41, 26.21], [-8.78, -7.07, 24.46], [-2.86, -0.4, 24.12], [-6.38, -0.43, 22.43], [-8.8, -7.08, 22.0], [-4.02, -0.26, 19.87], [-2.34, -2.07, 19.94]], "relaxed_positions_A": [[-6.25, -2.08, 7.61], [-8.32, -4.16, 7.69], [-8.33, -2.08, 9.63], [-6.24, -4.16, 9.63], [-6.24, -2.08, 9.62], [-6.24, -2.08, 11.7], [-8.32, -4.16, 11.71], [-8.32, -2.08, 13.8], [-6.24, -4.16, 13.77], [-6.24, -2.08, 13.82], [-6.17, -2.08, 15.94], [-8.32, -4.11, 15.88], [-8.33, -2.08, 18.02], [-5.95, -4.24, 17.84], [-6.3, -2.08, 18.23], [-2.08, -2.08, 7.61], [-4.16, -4.16, 7.69], [-4.16, -2.08, 9.63], [-10.4, -4.16, 9.63], [-2.08, -2.08, 9.62], [-2.08, -2.08, 11.7], [-4.16, -4.16, 11.71], [-4.16, -2.08, 13.73], [-2.08, -4.16, 13.77], [-2.08, -2.08, 13.76], [-2.14, -2.09, 15.84], [-4.17, -4.17, 15.75], [-4.24, -2.08, 17.98], [-2.36, -4.12, 17.83], [-2.09, -2.08, 17.88], [-6.25, -6.24, 7.61], [-8.32, -8.32, 7.69], [-8.33, -6.25, 9.63], [-2.08, -0.0, 9.63], [-6.24, -6.25, 9.62], [-6.24, -6.24, 11.7], [-8.32, -8.32, 11.71], [-8.32, -6.21, 13.74], [-6.25, -8.33, 13.78], [-6.24, -6.24, 13.78], [-6.26, -6.25, 15.86], [-8.32, -8.32, 15.75], [-8.3, -5.91, 18.02], [-2.35, -0.03, 17.83], [-6.2, -6.31, 17.95], [-10.41, -6.24, 7.61], [-12.49, -8.32, 7.69], [-4.16, -6.25, 9.63], [-6.24, -0.0, 9.63], [-10.41, -6.25, 9.62], [-10.4, -6.24, 11.7], [-4.16, -8.32, 11.71], [-4.16, -6.28, 13.74], [-6.24, -0.0, 13.78], [-10.41, -6.24, 13.78], [-10.41, -6.23, 15.86], [-8.32, -0.05, 15.88], [-4.13, -6.58, 18.02], [-10.11, -8.24, 17.83], [-10.37, -6.17, 17.95], [-3.41, -5.4, 30.87], [-5.82, -5.4, 30.36], [-5.2, -7.06, 28.75], [-3.42, -5.4, 28.37], [-11.15, -7.06, 26.66], [-5.21, -7.06, 26.29], [-4.62, -5.4, 24.54], [-11.19, -7.09, 24.2], [-6.43, -7.05, 22.5], [-4.65, -5.39, 22.08], [-4.02, -7.17, 20.39], [-6.47, -0.63, 20.12], [-7.57, -3.73, 30.87], [-9.98, -3.73, 30.36], [-9.36, -5.4, 28.75], [-7.58, -3.73, 28.37], [-6.98, -5.4, 26.66], [-9.38, -5.4, 26.29], [-8.8, -3.73, 24.59], [-7.02, -5.39, 24.21], [-10.59, -5.42, 22.5], [-8.84, -3.74, 22.16], [-8.18, -5.31, 20.39], [-6.41, -6.92, 20.02], [-3.41, -2.07, 30.87], [-5.82, -2.07, 30.36], [-5.2, -3.73, 28.75], [-3.42, -2.07, 28.37], [-2.82, -3.73, 26.66], [-5.21, -3.73, 26.29], [-4.62, -2.07, 24.53], [-2.86, -3.74, 24.2], [-6.4, -3.72, 22.52], [-4.67, -2.07, 22.07], [-4.03, -3.87, 19.98], [-10.58, -5.57, 20.02], [-7.57, -0.4, 30.87], [-1.66, -0.4, 30.36], [-1.04, -2.07, 28.75], [-7.58, -0.4, 28.37], [-6.98, -2.07, 26.66], [-1.05, -2.07, 26.29], [-0.47, -0.41, 24.59], [-7.03, -2.07, 24.22], [-2.3, -2.07, 22.47], [-0.51, -0.4, 22.16], [-8.35, -2.07, 20.48], [-6.48, -3.52, 20.12], [-7.57, -7.06, 30.87], [-9.98, -7.06, 30.36], [-5.2, -0.4, 28.75], [-7.58, -7.06, 28.37], [-2.82, -0.4, 26.66], [-5.21, -0.4, 26.29], [-8.79, -7.06, 24.54], [-2.86, -0.4, 24.2], [-6.39, -0.43, 22.52], [-8.82, -7.07, 22.08], [-4.03, -0.28, 19.97], [-2.36, -2.07, 19.98]], "largest_force_eV_per_A": 0.035}, "run_times": ["structure search with the learned potential PET-MAD and D3 (120 atoms): 213 s on 16 vCPUs (AMD EPYC).", "r²SCAN+rVV10 relaxation of a slab in our DFT code, 5 runs (60 to 120 atoms): 35 to 215 s each on 16 vCPUs (Intel Xeon).", "r²SCAN+rVV10 single point of a slab in our DFT code, 5 runs (60 to 120 atoms): 29 to 264 s each on 16 vCPUs (Intel Xeon)."]}